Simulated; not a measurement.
{"formula": "Y8CoAu2", "space_group": "C2/m", "property": "altermagnetism and spin splitting", "method": {"name": "r²SCAN", "program": "dft", "known_error": "Its classing of a given order agreed with a second analysis for all 137 antiferromagnets in our tests, so it is as sure as the calculated order and structure."}, "notes": ["The values leave out spin–orbit coupling.", "The remaining notes are on the crystal's structure and ground state.", "r²SCAN puts the magnetic metals Cr, Fe and Co too low in energy beside many of their compounds, so one that has been made can seem unstable, most of all where that element is among its competing phases.", "r²SCAN can give a metal moments that are too large, or that the real one lacks, and can choose the wrong order."], "caution": "The crystal's structure or ground state is in some doubt; see the notes after the results.", "values": {"is_altermagnet": false, "largest_spin_moment_within_a_sphere_μB": 1.55}, "structure": {"cell": {"a": 17.503, "b": 5.155, "c": 6.79, "beta": 106.5}, "sites": [["Y", "4i", 0.09, 0, 0.4396], ["Y", "4i", 0.1617, 0, 0.9671], ["Y", "4i", 0.2997, 0, 0.6886], ["Y", "4i", 0.47, 0, 0.2101], ["Co", "2a", 0, 0, 0], ["Au", "4i", 0.3129, 0, 0.2798]], "relaxed_in": "r²SCAN", "starting_structure": "a guess, made by putting other elements into a known structure and scaling its cell"}, "ground_state": {"method": "r²SCAN", "program": "dft", "energy_above_hull_meV_per_atom": 41, "magnetic_order": "antiferromagnetic", "kind_of_order_is_decided_in_this_method": false}, "notes_on_the_results": {"notes": ["In the calculated order, spins are parallel out to 8.53 Å, and opposed in all of the Co–Co pairs at 9.12 Å and in all at 9.78 Å. The real crystal's pattern can be another.", "It isn't an altermagnet, since a translation takes one spin's atoms to the other's, which makes the two spins' bands the same at every k-point. None of the orders that were searched is one.", "The remaining notes are on the crystal's structure and ground state.", "The magnetic order is undecided, since the lowest states are too close to rank with confidence."]}}